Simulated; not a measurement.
{"formula": "NbSbO4", "space_group": "Pnna", "property": "the electronic and static permittivities, Born charges and optical vibrations at Γ", "method": {"name": "the dielectric response, starting from the crystal as relaxed in RPBE", "program": "our DFT code", "run_in": "RPBE", "as_run": ["Our DFT code calculated the response to a field and the vibrations at Γ by perturbation theory in RPBE, for the relaxed crystal."], "by_quantity": ["birefringence: RPBE, of the electrons alone, at long wavelengths; in size", "refractive index: RPBE, of the electrons alone, at long wavelengths"], "in_general": "Perturbation theory gives the electronic permittivity and, except in most magnets, the Born charges. Where it can't take the ground state's functional, another stands in. Harmonic vibrations give the ions' part. Against measurements, r²SCAN's electronic permittivity was typically 5% off (HSE06's 2%), at worst 31% high or 66% low, and the top frequency 3%. Across 120 crystals, r²SCAN's static permittivity was typically 4% off below 20, and 21% above. Our DFT code gives the electrons' response and force constants. A repeat uses VASP. Our own scripts take slopes where runs give only forces or Berry phases, impose symmetry and sum rules, find the modes, and apply Gonze and Lee's formulas."}, "notes": ["Our DFT code calculated the response to a field and the vibrations at Γ by perturbation theory in RPBE, for the relaxed crystal."], "caution": "Some of these results are doubtful; see the notes after them.", "values": {"electronic_permittivity": 5.51, "static_permittivity": null, "refractive_index": 2.347, "birefringence": 0.045, "lowest_optical_vibration_at_Γ_in_cm⁻¹": 24, "highest_vibration_at_Γ_without_the_longitudinal_shift_in_cm⁻¹": 873, "highest_vibration_at_Γ_with_the_longitudinal_shift_in_cm⁻¹": 873}, "structure": {"cell": {"a": 5.753, "b": 12.113, "c": 5.141}, "sites": [["Nb", "4d", 0.1388, 0.25, 0.25], ["Sb", "4c", 0.25, 0, 0.6805], ["O", "8e", 0.0794, 0.0947, 0.41], ["O", "8e", 0.1585, 0.7029, 0.5032]], "relaxed_in": "RPBE", "starting_structure": "a measured one from the Crystallography Open Database"}, "notes_on_the_results": {"notes": ["Electronic permittivity ε∞, with the ions held: 5.64 along a, 5.43 along b and 5.45 along c, with a mean of 5.51. Well below the gap and above the vibrations, the mean gives a refractive index of 2.347, and the birefringence is 0.045.", "Born charges in e, as means over directions: Nb +7.07 (principal values +6.58, +6.61 and +8.02), Sb +4.00 (principal values +3.16, +4.00 and +4.84), O1 −2.71 (principal values −4.32, −2.95 and −0.85), O2 −2.83 (principal values −5.63, −1.72 and −1.12).", "The static permittivity is too unsure to count as a result. It rests on a polar vibration so soft, at 24 cm⁻¹, that a small error in the forces would change it by more than a fifth. As calculated, the static permittivity would be 25.4 along a, 274 along b and 25.1 along c, with a mean of 108. The polar vibrations' mean frequency, weighted by what each adds and taken over inverse squares, is only roughly 28 cm⁻¹.", "Optical vibrations at Γ, without the longitudinal shift, run from 24 to 873 cm⁻¹, and number 69. The lowest one's kinetic energy is 70% Sb and 25% O, and the highest one's 96% O. With the field that a long polar wave brings, the polar vibrations reach 781 cm⁻¹ at most, so the highest frequency is still the 873 of one that isn't polar."], "on_the_method": {"caveats": ["The static permittivity is too unsure to count as a result. It rests on a polar vibration so soft, at 24 cm⁻¹, that a small error in the forces would change it by more than a fifth."]}}, "run_times": {"this_calculation": ["Our DFT code, RPBE DFPT Γ-point phonons, permittivity and Born charges with their ground state (24 atoms, 48 k-points, further k-points of its own for the field's response): 2.1 min on 16 vCPUs (Intel Xeon).", "Our DFT code, RPBE DFPT Γ-point phonons with their ground state (24 atoms, 168 k-points): 5.0 min on 16 vCPUs (Intel Xeon).", "Together these used 1.9 vCPU-hours."]}}